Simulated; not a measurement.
{"formula": "Rb2NaNpSe4", "space_group": "P2/m", "property": "relaxed structure and formation energy", "method": {"name": "r²SCAN+rVV10", "program": "dft", "known_error": "On compounds of Pa to Cm in our tests, with or without rVV10, it missed over 50 measured formation enthalpies by 0.07 to 0.08 eV per atom and 147 volumes by 2.2% on average."}, "notes": ["A learned potential took the relaxation's first steps, and DFT finished it. No distortion of lower symmetry was looked for, except any that an order of spins or orbitals brings, so the crystal may be unstable against one.", "The values with spin–orbit coupling rest on a further run, with no atom moved and the spins started along c. All the others leave it out. With Pa to Cm we haven't tested the coupling's effect on the formation energy against measurement, and it can differ much between functionals and between programs.", "The hull is built from a list of measured and predicted phases of these elements, in the same method. Most of those were relaxed by a learned potential and then loosely by DFT, which in a few left the potential's cell as it was.", "In our tests the cohesive energies of Th to Cm missed by up to 1 eV per atom.", "A label such as Rb1 counts that element's sites, in the structure's order.", "The formation energy is relative to bcc Rb, bcc Na, α-Np and trigonal Se.", "Our list of phases has no other structure of this formula, so none was compared.", "A partly filled 5f shell has several states in r²SCAN, and a calculation can end in one that is up to 0.1 eV per atom above the lowest, with another gap and another ranking of the magnetic orders.", "The moments on neptunium are the spins alone, without the orbital moment, which opposes the spin and is usually as large or larger. The real moments on neptunium, and their order, may be quite different, or they may vanish.", "Neptunium has no stable isotope, so this crystal is radioactive.", "With spin–orbit coupling a gap in r²SCAN+rVV10 is usually too narrow, so it needn't be nearer the real one than the gap without.", "r²SCAN+rVV10 can choose the wrong magnetic order, or give one to a crystal that really has none."], "structure": {"cell": {"a": 7.315, "b": 4.293, "c": 8.172, "beta": 107.29}, "sites": [["Rb", "1a", 0, 0, 0], ["Rb", "1e", 0.5, 0.5, 0], ["Na", "1f", 0, 0.5, 0.5], ["Np", "1g", 0.5, 0, 0.5], ["Se", "2m", 0.2649, 0, 0.694], ["Se", "2n", 0.2852, 0.5, 0.3045]], "relaxed_in": "r²SCAN+rVV10", "before_relaxation": {"source": "a calculated one from the Alexandria database", "space_group": "P2/m", "cell": {"a": 7.542, "b": 4.322, "c": 8.24, "beta": 107.45}, "sites": [["Rb", "1a", 0, 0, 0], ["Rb", "1e", 0.5, 0.5, 0], ["Na", "1f", 0, 0.5, 0.5], ["Np", "1g", 0.5, 0, 0.5], ["Se", "2m", 0.2677, 0, 0.6918], ["Se", "2n", 0.292, 0.5, 0.3083]]}}, "values": {"formation_energy_eV_per_atom": -1.4, "energy_above_hull_meV_per_atom": 77, "cohesive_energy_eV_per_atom": 3.71, "band_gap_eV": 0.65, "gap_is_direct": false, "least_direct_gap_eV": 0.73, "density_g_per_cm3": 5.06, "volume_Å3_per_atom": 30.63, "magnetic_order": "antiferromagnetic", "kind_of_order_is_decided_in_this_method": true, "net_moment_μB_per_formula_unit": 0.0, "formation_energy_with_spin_orbit_eV_per_atom": -1.407, "band_gap_with_spin_orbit_eV": 0.55, "dimensions_of_bonding": 3, "is_polar": false, "nearest_neighbours_Å": {"Np–Se": 2.66, "Na–Se": 2.98, "Rb–Se": 3.31}, "neighbours": {"Rb1": "6 Se (4 at 3.47 and 2 at 3.59 Å) [RbSe₆ octahedron, angles 76 to 104°]", "Rb2": "6 Se (2 at 3.31 and 4 at 3.36 Å)", "Na": "6 Se (2 at 2.98 and 4 at 3.01 Å) [NaSe₆ octahedron, angles 81 to 99°]", "Np": "6 Se (2 at 2.66 and 4 at 2.85 Å) [NpSe₆ octahedron, angles 82 to 98°]", "Se1": "1 Np at 2.66 Å, 2 Na at 3.01 Å and 3 Rb (2 at 3.36 and 1 at 3.59 Å)", "Se2": "2 Np at 2.85 Å, 1 Na at 2.98 Å and 3 Rb (1 at 3.31 and 2 at 3.47 Å)"}, "lowest_mixture_of_other_formulas": [{"formula": "Rb3NaNp2Se6", "space_group": "C2/m", "share_of_atoms": 0.75, "formation_energy_eV_per_atom": -1.611, "structure_is_from": "Alexandria"}, {"formula": "Rb2Se3", "space_group": "Cmc2_1", "share_of_atoms": 0.156, "formation_energy_eV_per_atom": -0.967, "structure_is_from": "the Materials Project"}, {"formula": "Na2Se", "space_group": "Fm-3m", "share_of_atoms": 0.094, "formation_energy_eV_per_atom": -1.253, "structure_is_from": "the Materials Project"}], "energy_above_that_mixture_meV_per_atom": 77}, "notes_on_the_results": {"notes": ["Through its 6 Se, Na shares edges with 2 Na and 4 Np. Through its 6 Se, Np shares edges with 4 Na and 2 Np. That count leaves out Rb.", "Its gap is called direct or indirect in the zone of the magnetic cell, which is twice as large as the crystal's primitive cell and folds its bands. r²SCAN puts the filled 5f levels of neptunium too high and the empty ones too low, so the real gap may be much wider than r²SCAN's.", "Spin–orbit coupling changes the gap by at most a third, and on average narrows the direct gaps by under a third of the least one, so the bands are taken not to be inverted by it."]}, "run_times": {"relaxation_and_ground_state": ["The learned potential PET-OMat, first guess at the structure, which DFT may not use (8 atoms): 6 s on 4 vCPUs (AMD EPYC).", "r²SCAN+rVV10 single point, 9 runs (8 atoms): from 11 s (50 k-points, light settings) to 63 s (60 k-points, spin-polarised, light settings) on 4 vCPUs, summing to 6.5 min.", "r²SCAN+rVV10 single point, 13 runs (spin-polarised): from 22 s (16 atoms, 24 k-points, light settings) to 1.8 min (32 atoms, 18 k-points, light settings) on 16 vCPUs, summing to 11 min.", "r²SCAN+rVV10 relaxation (8 atoms, 80 k-points, spin-polarised, 6 steps): 61 s on 16 vCPUs (AMD EPYC).", "r²SCAN+rVV10 single point with band energies, 4 runs (16 atoms, spin-polarised): from 49 s (24 k-points, bands at 14 k-points) to 2.5 min (80 k-points, bands at 109 k-points) on 16 vCPUs, summing to 5.8 min.", "r²SCAN+rVV10+SOC single point with band energies, 2 runs (16 atoms, 24 k-points): 5.3 min (bands at 14 k-points) and 40 min (with a search for the band edges over many further k-points) on 16 vCPUs (Intel Xeon).", "Together these used 17 vCPU-hours."]}}